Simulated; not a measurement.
{"reaction": "CrO2Br2 → CrO2Br + Br", "what": "Loss of Br from dibromodioxochromium as a radical, in the gas", "about": "Each species is calculated as one uncharged molecule in vacuum, in its lowest form found, whatever its form in a real solid, liquid or vapour. Molecules are chosen to fill series, and some have never been made.", "series": ["Loss of Br from MO2Br2 as a radical, in the gas", "Loss of X from CrO2X2 as a radical, in the gas"], "method": {"program": "The DFT code, in Gaussian basis sets, with all electrons and scalar relativity (X2C).", "structures": "Shapes, conformers and spins were searched with the learned potential OrbMol-v2. The lowest few of each spin were then relaxed in PBE0-D3(BJ), which also gave the harmonic vibrations. That used x2c-TZVPPall on C and H, and the energies' basis on other atoms.", "energies": "Single points on those structures, each with a search for lower electronic states, in x2c-TZVPPall (quadruple zeta from K on) with added diffuse functions, and with no counterpoise correction. Open shells are unrestricted, and so is a singlet where that lowers it. Each species has the spin that is lowest in ωB97M-V, which is the main method. ωB97M(2) is a double hybrid. Its second-order term can fail badly for a partly filled d shell, above all in the first row.", "CCSD(T)": "On restricted Hartree–Fock orbitals, in x2c-TZVPPall, plus MP2's change on going to x2c-QZVPPall with added diffuse functions. Hf to Hg instead have cc-pwCVTZ-PP and cc-pwCVQZ-PP, with core potentials. The valence is correlated, with any shells just under it, and the rest is frozen. It isn't extrapolated to a complete basis.", "thermal_terms": "An ideal gas at 1 bar, of rigid rotors with PBE0-D3(BJ)'s unscaled harmonic vibrations. The entropy of modes under about 100 cm⁻¹ is damped by Grimme's formula. Only one conformer counts, so entropies and free energies of floppy molecules are rough. All the methods share these terms, and the spin–orbit shift.", "charges_and_bond_orders": "Intrinsic charges and spin populations come from the DFT code's own form of intrinsic atomic orbitals, and bond orders are Wiberg–Mayer indices in similar orbitals.", "spin_orbit_coupling": "Only degenerate radicals' first-order lowering is counted, from their PBE0 orbitals, or for a free atom from the DFT code's built-in PBE atom."}, "check_against_measurements": "On 30 measured transition metals' bond enthalpies (nearly all to F, Cl or methyl, and none of them to Zr or Hf), ωB97M-V is off by a mean of 18 kJ/mol (4.8%), and passes the marks that were set beforehand. Its changes between like molecules are 23% off, and 47 of the 49 clear ones have the right sign. The other methods' mean errors are PBE0-D3(BJ) 3.7%, r²SCAN-D4 6.2%, ωB97M(2) 5.3%, CCSD(T) 3.8% on 25. CCSD(T)'s leaves out 1 case with a free Cu atom or opposed spins, withheld by a rule made after this check showed that such values can be far off.", "check_of_the_search": "Of 139 random reactions that were searched again, with 2.5 times the effort and other random starts, 0 of 263 species and 2 of 32 saddles came out over 4 kJ/mol lower. The largest fall in a barrier was 41 kJ/mol (13%). The reaction enthalpies moved by a mean of 0.1 kJ/mol (0.04%). That leaves out 1 whose repeat hadn't ended.", "doubts": ["Some of these results are doubtful; see the notes after them."], "products_less_reactants": {"enthalpy_at_298_K_kJ_per_mol": {"ωB97M-V": 200.3, "PBE0-D3(BJ)": 228.0, "r²SCAN-D4": 275.9, "ωB97M(2)": 300.2, "CCSD(T)": 239.6}, "agreement": "The 5 values agree on its sign. They span 100 kJ/mol, or 50% of ωB97M-V's.", "its_parts_kJ_per_mol": {"ωB97M-V electronic energy": 219.2, "spin–orbit shift": -15.4, "PBE0-D3(BJ) zero-point energy": -6.7, "heating to 298 K": 3.2}, "PBE0-D3(BJ)_entropy_at_298_K_J_per_mol_K": 149, "ωB97M-V_Gibbs_energy_at_1_bar_kJ_per_mol": {"298 K": 156, "500 K": 127, "700 K": 98}, "D3(BJ)_dispersion's_part_of_PBE0's_value_kJ_per_mol": 8.3}, "the_broken_bond_in_PBE0-D3(BJ)": {"ligand": "Br", "distances_Å": {"Cr–Br": 2.249}, "bond_order": 0.9, "relaxed_force_constant_N_per_m": 237, "ligand's_intrinsic_charge_e": -0.24, "ligand's_Bader_charge_e": -0.35, "electronic_energy_to_part_the_unrelaxed_fragments_kJ_per_mol": 266, "their_relaxation_afterwards_kJ_per_mol": {"the rest": -19, "the ligand": 0}}, "ceilings_on_the_rate": {"method": "A rough ceiling, as no path was searched: the equilibrium constant, times the rate at which the two products would rejoin if every collision of hard spheres 5 Å across did so, and at most kT/h. A barrier to rejoining, a change of spin or the need to line up makes the real rate lower, perhaps by powers of ten. It's the forward rate alone, in the high-pressure limit, so a small molecule at a reactor's pressure can be far slower, and a surface far faster. The rates aren't checked against measurements, and an error of 10 kJ/mol changes one 8-fold at 300 °C. The methods share their entropies, whose error can be tenfold too, and isn't in the spread.", "200 °C": {"log10_of_the_rate_per_s": {"ωB97M-V": -4.7, "PBE0-D3(BJ)": -7.7, "r²SCAN-D4": -13.0, "ωB97M(2)": -15.7, "CCSD(T)": -9.0}, "spread_across_methods_in_powers_of_ten": 11.0, "in_ωB97M-V": {"set_by": "the products' parting", "ΔH_kJ_per_mol": 200, "log10_of_the_prefactor_of_exp(−ΔH/RT)_per_s": 17.4}}, "300 °C": {"log10_of_the_rate_per_s": {"ωB97M-V": -0.9, "PBE0-D3(BJ)": -3.4, "r²SCAN-D4": -7.8, "ωB97M(2)": -10.0, "CCSD(T)": -4.5}, "spread_across_methods_in_powers_of_ten": 9.1, "in_ωB97M-V": {"set_by": "the products' parting", "ΔH_kJ_per_mol": 200, "log10_of_the_prefactor_of_exp(−ΔH/RT)_per_s": 17.3}}, "400 °C": {"log10_of_the_rate_per_s": {"ωB97M-V": 1.8, "PBE0-D3(BJ)": -0.4, "r²SCAN-D4": -4.1, "ωB97M(2)": -6.0, "CCSD(T)": -1.3}, "spread_across_methods_in_powers_of_ten": 7.8, "in_ωB97M-V": {"set_by": "the products' parting", "ΔH_kJ_per_mol": 200, "log10_of_the_prefactor_of_exp(−ΔH/RT)_per_s": 17.3}}}, "species": [{"species": "CrO2Br2", "name": "dibromodioxochromium", "formula": "Br2CrO2", "spin": "singlet", "starts_relaxed": {"by the learned potential": 16, "by DFT, until clearly higher": 3}, "in_PBE0-D3(BJ)": {"bonds_to_the_centre": [{"ligand": "O", "count": 2, "distances_Å": {"Cr–O": 1.537}, "bond_order": 1.89, "relaxed_force_constant_N_per_m": 899, "ligand's_intrinsic_charge_e": -0.38}, {"ligand": "Br", "count": 2, "distances_Å": {"Cr–Br": 2.249}, "bond_order": 0.9, "relaxed_force_constant_N_per_m": 237, "ligand's_intrinsic_charge_e": -0.24}], "angles_degrees": {"Br–Cr–Br": [111], "Br–Cr–O": [109], "O–Cr–O": [109]}, "centre's_charge_e": {"intrinsic": 1.24, "Bader": 1.91}, "dipole_moment_D": 1.08, "highest_filled_level_eV": -9.01, "orbital_gap_eV": 4.13, "zero_point_energy_kJ_per_mol": 24.9, "entropy_at_298_K_J_per_mol_K": 348, "strongest_harmonic_infrared_bands_[cm⁻¹,km/mol]": [[285, 5], [428, 98], [455, 2], [1128, 264]], "atoms_Å": "Cr 0.000 0.000 0.000; O 1.122 -0.836 -0.638; O 0.460 1.461 0.129; Br -0.445 -0.812 2.050; Br -1.819 -0.082 -1.321"}}, {"species": "CrO2Br", "name": "bromodioxochromium", "formula": "BrCrO2", "spin": "doublet", "⟨S²⟩_in_ωB97M-V": 0.795, "starts_relaxed": {"by the learned potential": 16, "by DFT, until clearly higher": 5}, "in_PBE0-D3(BJ)": {"bonds_to_the_centre": [{"ligand": "O", "count": 2, "distances_Å": {"Cr–O": 1.556}, "bond_order": 1.87, "relaxed_force_constant_N_per_m": 788, "ligand's_intrinsic_charge_e": -0.48}, {"ligand": "Br", "count": 1, "distances_Å": {"Cr–Br": 2.261}, "bond_order": 0.86, "relaxed_force_constant_N_per_m": 232, "ligand's_intrinsic_charge_e": -0.37}], "angles_degrees": {"Br–Cr–O": [121], "O–Cr–O": [116]}, "centre's_charge_e": {"intrinsic": 1.33, "Bader": 1.86}, "centre's_intrinsic_spin_population": 1.34, "dipole_moment_D": 1.37, "highest_filled_level_eV": -9.06, "orbital_gap_eV": 4.11, "zero_point_energy_kJ_per_mol": 18.2, "entropy_at_298_K_J_per_mol_K": 322, "strongest_harmonic_infrared_bands_[cm⁻¹,km/mol]": [[163, 1], [272, 11], [439, 18], [1065, 317]], "atoms_Å": "Cr 0.000 0.000 0.000; O -0.355 0.799 -1.288; O -1.104 -0.051 1.096; Br 2.135 -0.584 0.463"}}, {"species": "Br", "name": "bromine atom", "formula": "Br", "smiles": "[Br]", "spin": "doublet", "⟨S²⟩_in_ωB97M-V": 0.752}], "notes_on_the_results": {"doubts": ["ωB97M-V's reaction energy is 39 kJ/mol below CCSD(T)'s 259 (both electronic), so the main value is unsure.", "The DFT code warned of CrO2Br2 in CCSD(T) (failed full ci check), so that method's value is less sure.", "CCSD(T) is unsure for CrO2Br, whose T1 diagnostic is 0.040."]}, "run_times": ["search over shapes, conformers and spins, with the learned potential OrbMol-v2, 2 runs (4 to 5 atoms): 15 to 18 s each on 4 vCPUs (AMD EPYC).", "PBE0-D3(BJ) relaxations and vibrations, in the DFT code, 3 runs (1 to 5 atoms): 7 to 685 s each on 4 vCPUs (AMD EPYC, Intel Xeon).", "single points in four functionals, with PBE0's charges and bond orders, in the DFT code, 3 runs (1 to 5 atoms): 12 to 121 s each on 4 vCPUs (AMD EPYC, Intel Xeon).", "CCSD(T) in a triple-zeta basis, and MP2 in a quadruple-zeta one, in the DFT code, 2 runs (4 to 5 atoms): 185 to 435 s each on 8 vCPUs (AMD EPYC).", "CCSD(T) in a triple-zeta basis, and MP2 in a quadruple-zeta one, in the DFT code (1 atoms): 4 s on 4 vCPUs (AMD EPYC).", "PBE0-D3(BJ) single points of the two unrelaxed fragments, in the DFT code (4 atoms): 15 s on 4 vCPUs (AMD EPYC)."]}